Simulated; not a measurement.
{"material": "amorphous Si₆₉Al₁₈Sc₁₃ oxynitride with 34% N", "family": "silicate, aluminate and oxynitride glasses", "design": {"Al": 18, "Mg": 0, "Sr": 0, "La": 0, "Y": 0, "Sc": 13, "Ta": 0, "Ti": 0, "nitrogen": 34}, "nominal_atomic_percent": {"Si": 26.78, "Al": 6.99, "Sc": 5.04, "O": 40.39, "N": 20.81}, "method": "A learned potential (a NEP fitted to r²SCAN) cooled 16 melts of about 401 atoms from 4018 K at 7 K/ps in LAMMPS. Anions were kept from pairing in the melts, and any percentage of N in the name is of the anions. The densities and neighbours are the potential's, at 300 K, over the 16 that stayed amorphous. The mean coordination counts the anions around a cation, which lie within 2.4 Å of Al, 2.75 Å of Sc and 2.1 Å of Si, or 0.1 Å more for nitrogen. The neighbours are counted in the same way. The rest are means over small cells, which the potential quenched faster. r²SCAN in the DFT code relaxed the atoms without spin, in a cell whose volume the potential had set, and HSE06 was run on the result. A gap lies between a cell's highest filled and lowest empty levels at Γ, so tail and defect states count. The formation energy is from the elements' crystals and O₂ and N₂ molecules, with no correction. The quench is many orders of magnitude faster than any real melt's, and the glass has no hydrogen or pores, so a deposited film may be denser or lighter. This composition may crystallise, unmix or lose nitrogen when it is really melted.", "check_against_measurements": {"summary": "This method's density was compared with 56 measurements on bulk silicate, aluminate and oxynitride glasses, of which 23 were new after the potential's last refit. It was 4% low on average and 11% low at worst, in the only glass with Ta, and a change between two glasses was off by 3.7% (root mean square). Only one glass had Ti, and every one with nitrogen also had Mg, Sr, Sc, Y or La. The number density is the same quantity over the known mean mass, so it has the same errors. No deposited film was compared, and nor was any gap, formation energy or coordination number.", "properties": {"density": {"bar": "met", "least_change_taken_as_resolved": "8%"}, "number density": {"bar": "met", "least_change_taken_as_resolved": "8%"}}}, "density_g_per_cm3": {"mean": 2.815, "standard_error": 0.009}, "atoms_per_nm3": {"mean": 80.546, "standard_error": 0.27}, "mean_coordination": {"mean": 4.24, "standard_error": 0.007}, "formation_energy_ev_per_atom": {"mean": -2.329, "standard_error": 0.009}, "r2scan_gap_ev": {"mean": 3.211, "standard_error": 0.125}, "hse06_gap_ev": {"mean": 4.392, "standard_error": 0.14}, "each_glass_density_g_per_cm3": [2.711, 2.886, 2.823, 2.793, 2.814, 2.814, 2.783, 2.841, 2.842, 2.844, 2.81, 2.843, 2.807, 2.834, 2.796, 2.8], "neighbours": {"Al": {"O": {"number": 2.748, "distance_angstrom": 1.816}, "N": {"number": 1.435, "distance_angstrom": 1.895}}, "Sc": {"O": {"number": 3.867, "distance_angstrom": 2.194}, "N": {"number": 1.697, "distance_angstrom": 2.258}}, "Si": {"O": {"number": 2.225, "distance_angstrom": 1.646}, "N": {"number": 1.781, "distance_angstrom": 1.73}}}, "small_cells": {"asked": 6, "relaxed": 6, "with_hse06": 6, "whose_relaxation_ended_early": 0, "with_crystalline_order": 0}, "run_times": ["a learned potential's quench at 7 K/ps in LAMMPS, 4 melts to a run, 4 runs (397 to 402 atoms): 3,249 to 3,276 s each on 4 vCPUs (Intel Xeon).", "a learned potential's quench of 6 small cells in LAMMPS (80 atoms): 176 s on 4 vCPUs (AMD EPYC).", "r²SCAN relaxation, 6 runs (77 to 80 atoms): 17 to 61 s each on 16 vCPUs (AMD EPYC, Intel Xeon).", "r²SCAN single point, 6 runs (77 to 80 atoms): 6 to 10 s each on 16 vCPUs (AMD EPYC, Intel Xeon).", "HSE06 single point, 6 runs (77 to 80 atoms): 11 to 26 s each on 16 vCPUs (AMD EPYC, Intel Xeon)."]}